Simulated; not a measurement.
{"film": "RuAl", "face": "RuAl(100)", "precursor": "[RuCl2(CO)3]2", "co_reactants": ["AlH(CH3)2"], "about": "A calculated cycle of thermal atomic layer deposition (ALD), in growth on one face of the film itself, so it says nothing of nucleation on another material. Its values are calculated, and use a measurement only where they say so. The precursor and the process may never have been tried, and volatility wasn't calculated. * marks an adsorbed species, (g) a gas and (s) a solid. Formulas show which atoms are joined, and no multiple bonds.", "caveat": "In rev-vdW-DF2's tests of this slab with Cl, CO and an adatom, a finer k-mesh than the energies' moved an energy of adsorption by up to 0.02 eV (0.9%), a wider cell (where the site was the same) by 0.02 eV (0.9%), and more held layers by 0.02 eV (1.2%), where the percentages are of those energies' mean size.", "series": ["Thermal ALD on RuAl(100) with AlH(CH3)2, in which the metal's precursor changes", "Thermal ALD on RuAl(100) from [RuCl2(CO)3]2, in which the co-reactant changes", "Thermal ALD from [RuCl2(CO)3]2 and AlH(CH3)2, in which the film or its face changes"], "conditions": "[RuCl2(CO)3]2 at 10 Pa for 2 s, then AlH(CH3)2 at 100 Pa for 10 s, each followed by 5 s in vacuum. Single RuCl2(CO)3 units are in equilibrium with larger molecules, which are taken to land as such units with no barrier. Single AlH(CH3)2 units are in equilibrium with larger molecules, which are taken to land as such units with no barrier.", "method": {"slab": "The slab was cut from the crystal at rev-vdW-DF2's lattice (a = 2.993 Å), and is 8.8 Å thick, with its lowest 57% of atoms held and Al outermost. In rev-vdW-DF2 it had the lowest surface energy of 8 endings of 5 low-index faces that aren't polar, each in its smallest cell, at chemical potentials midway between those of the film's equilibria with its two neighbouring solids.", "dft": "Plane-wave PAW DFT in our DFT code. Each adsorbed fragment and each step was calculated alone on a slab about 11 to 14 Å wide. Learned potentials proposed poses and paths, and rev-vdW-DF2 gave the structures and the adsorbates' harmonic vibrations. r²SCAN+rVV10, optB88-vdW and RPBE are single points on those. optB88-vdW is close kin to rev-vdW-DF2, so their agreement shows little. RPBE has no dispersion, and can leave a molecule unbound on those structures, which acts as a false barrier to its landing, so its kinetics means little for bulky precursors.", "network": "The steps were listed by rule: the loss of each ligand, the scissions of small fragments, chosen transfers of H and of ligands, and the ways to volatile products. A step outside that list may be faster. A metal complex or silane that any of our cycles doses is taken only in the pose in which it lands, even where a step makes it on the face. Some have a form that is lower by 0.2 to about 2 eV, so such a step can be far too slow. No step here joins C* to C2*, which can matter. The co-reactant by itself runs on all this cycle's steps, which depend on the precursor's ligands, so its own deposit, and whether growth counts as self-limited, can differ greatly between cycles on one face.", "rates": "Harmonic transition-state theory, on the adsorbates' own modes less a saddle's lowest, with those under 50 cm⁻¹ raised to that, and ideal gases with their full entropy. There's no tunnelling, and equivalent paths count once. Diffusion and a molecule's landing in its adsorbed state are assumed to have no barrier. An atom joins or leaves a solid, with no barrier, as a bare adatom. On a flat face a lone one usually lies well above the solid, so the last ligand may leave more easily at a real step or island. A metal atom can also do so with one of the face's O, as at a kink, and in a further run with one halogen. Either can give etching, which may or may not be real. Where DFT's layers of a compound film's own elements, or of Al or Zn, gather into islands, atoms also pass straight between those and the solids, which can speed etching as well as growth, though a step's values are a lone adatom's. Other atoms first have to leave theirs.", "simulation": "Our own mean-field rate equations, with 15 sites a nm² and nothing fitted to measurements, ran from the clean face for up to 100 cycles. Residues can go on building up for thousands, so even a growth that isn't marked as still changing may later fall, or stop. By-products never return, one with a metal, Si or B but no C or H leaves no faster than its vapour pressure in that functional allows (where it isn't also a reactant, and the calculated solids and 100 Pa of O2 can make it up; RPBE's is often many powers of ten above the others', and can give false etching), and the face keeps its structure. In a cycle, residues stay on top and block the face, and a solid that their chemical potentials favour is only noted. The precursor was also run by itself, on the steps that all its cycles on this face share, and once more with its metal's carbides, nitrides, oxides and phosphides free to grow and one atomic layer of the film within reach. Any carbon of its own can also become graphite, with no barrier, in a third such run, and in no other. In those three its own O, and its N except on a nitride, are crowded as its other fragments are. No other solid has a surface of its own, so the model can miss the growth of an oxide that ends a real window. The cycles ended sooner only where they repeated exactly, or were very slow to integrate. Any others are marked as still changing if their deposit varied by over 5% plus 0.005 atoms a nm² in the last 30, unless they swing. A swing's mean can depend on the time steps. The metal and each calculated compound of the film's two elements can grow, with no barrier to nucleation or to mixing, though a bare metal atom reaches a compound only through its pure solid, and one atomic layer of the earlier film can react in each cycle, or in the whole of a reactant's run by itself. Many windows rest on that depth. Bare foreign adatoms that are under 1e-20 a site name no solid, unless the face also holds islands of them, or bare carbon chains. A gas whose solids weren't calculated is assumed to have another halide's vapour pressure: RuCl3 takes RuI3's. In rev-vdW-DF2 at 300 °C, 37 pairs of one metal's like chlorides, bromides and iodides, of which at least one was under 100 Pa, differed by a mean 0.8 powers of ten (6% of the free energy of vaporisation), and Mo's and Rh's fluorides by up to 4.", "crowding": "A fragment's binding weakens as in DFT's layers of it, or of one with the same two or more atoms other than H, and steeply beyond the densest, which a small cell can make too sharp for a large ligand. Any other, and NH3, is raised by the layer's spreading pressure times its van der Waals footprint, and if it's volatile by at most its binding. Any attraction in DFT's layers is left out, unless single atoms gather into islands. A gas with a calculated vapour pressure counts as volatile above 1e-4 Pa, a sharp switch that can itself start or stop the growth. Only this cycle's own layers lend their curves, so another cycle on this face may crowd the same fragment differently. A molecule that may lie on top of the layer takes almost no room, so one that evaporates slowly can pile up past a layer. A metal complex's saddle is raised as its reactants are, and any other by the mean of its two sides. There are no hydrogen bonds between unlike species, so NH3 and H2O are hindered too much. In 5678 of our rev-vdW-DF2 calculations of a fragment or a saddle in a layer of another, made after this rule was chosen, the mean rise was 0.52 eV, and 0.80 eV by this rule, whose mean error was 0.50 eV (77% of the rises' mean size). 40% of those layers were of O, CO, Cl or F, and 75% on pure metals. A full layer can jam, since a step's products need their whole size in it, which can give a false lack of growth. Growth can be very sensitive to those sizes: making one residue 7% smaller cut one cycle's a hundredfold, and giving fragments that differ only in H their own sizes, in place of one, moved some onsets by over 200 K, in several functionals alike. The model also assumes that H crowds only H, that bare metal atoms crowd only each other, that a co-reactant's own O, N, halogen, Si, B, Al or Zn species crowd only each other (but for O beside a halide or oxide precursor), and that all the rest crowd each other. In DFT's layers those groups do crowd each other. The assumption stands in for a real layer's defects and for reactions on top of it, so the groups' amounts can add up to more than a real face holds. One further run has a single group."}, "checks_against_measurements": ["This model missed our pass mark against published processes (70% of each outcome right, and temperatures within 50 K, better than guessing their median and 75% in order). So did an earlier version, whose cases guided its changes. It ran at its own doses, on flat faces, and is fitted to no case, but wasn't built blind to any. Growth counted, self-limited or not, at any temperature that the paper tried, unless one foreign solid stayed favoured. The figures are rev-vdW-DF2's. Its new cases are too few for a pass. Of 6 processes that grew the metal, it grew it in 3, but all of those are just old cases with one more dose. In 6 that grew an oxide or a nitride, it grew no metal, but nothing else either. For 7 precursors, its temperatures of decomposition were a mean 219 K from the published ones (42% of the absolute temperature; +162 K with its sign), or 120 K (23%; +40 K) if their carbon can become graphite, against 85 K for guessing their median. Many of the published ones are only upper bounds, and one is disputed. On the old cases, which are no test of the changes, it grew the metal in 19 of the 24 that did (RPBE in 4, and rev-vdW-DF2 in 2 if every adsorbate crowds every other), and wrongly in 3 of the 11 that didn't. It was off by 78 K (16%; +58 K) in 18 lowest reported temperatures of growth, against 47 K for guessing, and by 267 K (50%; +255 K) in 8 of decomposition, or 126 K (24%; +37 K) with graphite, against 86 K. Temperatures outside 50 to 650 °C count as those ends, and without graphite 9 of the 15 precursors didn't decompose below 650 °C. Most of the processes that grew the metal burn the ligands of Ru, Rh or Ir, and none confirms the model's growth from a chloride, or of a silicide or an aluminide.", "Against the tabulated enthalpies of 26 whole reactions of 12 precursors (halides, carbonyls and RuO₄), for each molecule of precursor, the mean absolute error was 1.57 eV (47% of the mean size) in rev-vdW-DF2, 1.59 (47%) in r²SCAN+rVV10, 1.94 (57%) in optB88-vdW and 1.76 (52%) in RPBE. Every one was too far uphill in every method, so the methods' spread doesn't show this error. VASP repeated three of them in all but RPBE, and was a further 0.05 to 0.36 eV uphill (2% to 13% of the error). In rev-vdW-DF2, 93 differences between them of over 0.3 eV (5.1 on average) were 15% off, and 95% had the right sign. So rev-vdW-DF2 missed our pass mark (0.5 eV and 15%). For 3 that burn two precursors' ligands, the mean absolute error was 5.53 eV (8.9% of the mean size) in rev-vdW-DF2, 4.46 (7.1%) in r²SCAN+rVV10, 5.67 (9.1%) in optB88-vdW and 4.88 (7.8%) in RPBE. So rev-vdW-DF2 missed our pass mark (the same).", "Against 15 barriers of small molecules on Ru, Rh, Ir and NiAl, derived from measurements (three are those of functionals that match molecular beams, one of them RPBE), the mean absolute error was 0.41 eV (46% of the mean size) in rev-vdW-DF2, 0.50 (55%) in r²SCAN+rVV10, 0.35 (39%) in optB88-vdW and 0.16 (18%) in RPBE. On average rev-vdW-DF2 put the 7 from the gas 0.56 eV (77%) too low, the 5 splittings on the surface 0.29 eV (31%) too low and the 3 recombinations 0.28 eV (22%) too high. In rev-vdW-DF2, 29 differences between them of over 0.2 eV (0.87 on average) were 58% off, and 86% had the right sign. So rev-vdW-DF2 missed our pass mark (0.2 eV and 25%, with differences under 50% off and 85% right in sign). RPBE met it. Trends between faces are barely tested. No measured case had a halogen, a precursor or a large ligand, or was on Mo or a silicide.", "Against 9 binding energies of H, O and small molecules on Ru, Rh and Ir, derived from measurements, the mean absolute error was 0.33 eV (29% of the mean size) in rev-vdW-DF2, 0.49 (43%) in r²SCAN+rVV10, 0.33 (29%) in optB88-vdW and 0.29 (25%) in RPBE. In rev-vdW-DF2, all of them were too strong. RPBE's error is mostly that of NH₃ and two alkanes, which it binds too weakly or not at all. In rev-vdW-DF2, 7 differences between them of over 0.2 eV (0.61 on average) were 25% off, and 100% had the right sign. So rev-vdW-DF2 missed our pass mark (0.2 eV and 25%, with differences under 50% off and 85% right in sign). Trends between faces are barely tested. No measured case had a halogen, a precursor or a large ligand, or was on Mo or a compound."], "this_network": {"fragments": 71, "steps": {"with a saddle": 109, "with no saddle on their lowest proposed path": 7, "with an estimated top": 4, "dropped, since a fragment of theirs falls apart by itself": 1, "left out for want of a value": 1}, "layers": 15, "left_out": ["RuCl* + H* → Ru* + HCl*"]}, "how_steps_are_given": "Each functional's list is the reaction energy and the barrier (electronic, in eV), and log10 of the rate constant per second at 200, 300 and 400 °C. All are for the bare face, and count from reactants that lie apart, so crowding changes them. A rate is the constant times each reactant's coverage, and a landing's is for one site at its dose's pressure. The bonds and the prefactor are rev-vdW-DF2's, and the prefactor goes with the electronic barrier at 300 °C. The lists of fastest steps rank only scissions, chosen transfers and desorption, and not additions or most other reverse steps, which may be faster.", "cycle": {"simulation": "rev-vdW-DF2's at 400 °C", "outcome": "the cycles deposit an excess of the co-reactant's metal, off the film's composition, with solid Al2O3 favoured; the co-reactant by itself, from the clean face, goes on depositing its own metal", "its last cycle's balance for each Ru atom, to two figures, without traces but with side reactions, which an endless supply of gas can make huge": "0.91 RuCl2(CO)3(g) + 1600 [AlH(CH3)2]2(g) + 0.29 [AlH(CH3)2]3(g) + 82000 AlH(CH3)2(g) → 0.1 Ru4Al13(s) + 0.57 RuAl6(s) + 10000 Al(s) + 47000 Al(CH3)3(g) + 0.049 AlCl3(g) + 28000 AlH2(CH3)(g) + 1.9 AlH3(g) + 1.9 AlCl(g) + 3 CO(g) + 15000 H2(g) + 590 CH3(g) + 180 CH4(g)", "route": "One closed route along that cycle's net flows, for one unit of RuAl6. Others run beside it, so its net reaction needn't be the balance.", "net": {"reaction": "RuCl2(CO)3(g) + 4 [AlH(CH3)2]2(g) → RuAl6(s) + 2 AlCl(g) + 3 CO(g) + 4 H2(g) + 16 CH3(g)", "electronic energy, and free energy at 200, 300 and 400 °C with each gas at 1 bar, in eV": {"rev-vdW-DF2": [32.0, 17.17, 14.48, 11.81], "r²SCAN+rVV10": [30.44, 15.61, 12.92, 10.25], "optB88-vdW": [32.33, 17.5, 14.81, 12.14], "RPBE": [29.38, 14.54, 11.85, 9.19]}, "agreement": "The functionals agree on the sign at 300 °C, where they differ by up to 2.96 eV, or 22% of its mean size.", "by_other_methods": {"about": "Enthalpy at 298 K, partly from measurement. The gases and the solid's free atoms are in each method, in Gaussians, with rev-vdW-DF2's vibrations. The atoms condense by their elements' measured enthalpies of sublimation (CRC Handbook, 2000), and a compound forms from its elements in rev-vdW-DF2. It has no spin–orbit coupling, whose lowering of a heavy atom would put deposition further downhill. No rate or simulation uses it. Against the tabulated enthalpies of 12 reductions of gaseous halides and oxides by H₂, the mean absolute error was 0.46 eV (20% of the mean size) in ωB97M-V, 0.55 (23%) in ωB97M(2) and 0.35 (15%) in CCSD(T). So ωB97M-V missed our pass mark (0.5 eV and 15%). On the 26 reactions by which the slabs' methods were checked, the mean absolute error was 0.72 eV (21% of the mean size) in ωB97M-V, 0.85 (25%) in ωB97M(2) and 0.32 (9.4%) in CCSD(T). On the 3 that burn ligands, the mean absolute error was 1.68 eV (2.7% of the mean size) in ωB97M-V, 1.68 (2.7%) in ωB97M(2) and 0.32 (2.1%) in CCSD(T) (on the 1 that gave a value). No scored case had Rh or Ir.", "enthalpy_at_25_°C_eV": {"CCSD(T)": 29.14, "ωB97M-V": 29.88, "ωB97M(2)": 30.59}}}, "doses": [{"dose": "[RuCl2(CO)3]2", "sum": "2 Al(s) + RuCl2(CO)3(g) → Ru(CO)2* + 2 AlCl(g) + CO(g)", "steps": [{"step": "RuCl2(CO)3(g) → RuCl2(CO)3*", "rev-vdW-DF2": [-4.45, 0.0, 1.3, 2.9, 3.6], "r²SCAN+rVV10": [-4.58, 0.0, 0.2, 2.0, 3.1], "optB88-vdW": [-4.62, 0.0, 0.9, 2.5, 3.5], "RPBE": [-3.24, 0.0, 3.7, 3.7, 3.6]}, {"step": "Al(s) → Al*", "times": "2", "reaction_energy_eV": {"rev-vdW-DF2": 0.77, "r²SCAN+rVV10": 1.05, "optB88-vdW": 0.68, "RPBE": 0.73}}, {"step": "RuCl2(CO)3* + Al* → RuCl(CO)3* + AlCl*", "rev-vdW-DF2": [-0.67, 0.0, 13.0, 13.1, 13.1], "r²SCAN+rVV10": [-0.63, 0.0, 13.0, 13.1, 13.0], "optB88-vdW": [-0.55, 0.0, 13.0, 13.1, 13.1], "RPBE": [-0.3, 0.26, 10.0, 10.4, 10.7], "bonds_at_the_saddle": "Ru–Cl 2.67 Å, Cl–Al 4.03 Å", "log10_prefactor": 13.1}, {"step": "RuCl(CO)3* → Ru(CO)3* + Cl*", "rev-vdW-DF2": [-1.3, 0.14, 12.3, 12.6, 12.9], "r²SCAN+rVV10": [-1.23, 0.15, 12.2, 12.5, 12.8], "optB88-vdW": [-1.36, 0.09, 12.9, 13.1, 13.1], "RPBE": [-1.81, 0.0, 13.0, 13.1, 13.1], "bonds_at_the_saddle": "Ru–Cl 2.89 Å", "log10_prefactor": 13.9}, {"step": "Ru(CO)3* → Ru(CO)2* + CO*", "rev-vdW-DF2": [0.96, 1.55, -3.7, -0.9, 1.1], "r²SCAN+rVV10": [1.18, 1.76, -6.0, -2.8, -0.6], "optB88-vdW": [0.87, 1.52, -3.4, -0.7, 1.2], "RPBE": [0.83, 1.77, -6.1, -2.9, -0.6], "bonds_at_the_saddle": "Ru–C 3.48 Å", "log10_prefactor": 12.7}, {"step": "CO* → CO(g)", "rev-vdW-DF2": [0.86, 0.86, 6.8, 8.2, 9.2], "r²SCAN+rVV10": [0.86, 0.86, 6.7, 8.2, 9.1], "optB88-vdW": [0.88, 0.88, 6.6, 8.0, 9.0], "RPBE": [0.59, 0.59, 9.6, 10.5, 11.1], "log10_prefactor": 15.7}, {"step": "Al* + Cl* → AlCl*", "rev-vdW-DF2": [0.1, 0.32, 9.1, 9.7, 10.1], "r²SCAN+rVV10": [0.08, 0.41, 8.2, 9.0, 9.5], "optB88-vdW": [0.11, 0.29, 9.4, 10.0, 10.4], "RPBE": [0.24, 0.46, 7.6, 8.5, 9.1], "bonds_at_the_saddle": "Al–Cl 3.65 Å", "log10_prefactor": 12.5}, {"step": "AlCl* → AlCl(g)", "times": "2", "rev-vdW-DF2": [1.45, 1.45, 0.9, 3.4, 5.2], "r²SCAN+rVV10": [1.57, 1.57, -0.3, 2.4, 4.3], "optB88-vdW": [1.44, 1.44, 1.0, 3.5, 5.3], "RPBE": [1.08, 1.08, 4.9, 6.7, 8.0], "log10_prefactor": 16.2}]}, {"dose": "AlH(CH3)2", "sum": "4 [AlH(CH3)2]2(g) + Ru(CO)2* → RuAl6(s) + 2 Al(s) + 2 CO(g) + 4 H2(g) + 16 CH3(g)", "steps": [{"step": "[AlH(CH3)2]2(g) → 2 AlH(CH3)2*", "times": "4", "rev-vdW-DF2": [-2.43, 0.0, 4.8, 4.4, 2.9], "r²SCAN+rVV10": [-2.72, 0.0, 4.9, 4.8, 4.2], "optB88-vdW": [-2.37, 0.0, 4.8, 4.5, 3.1], "RPBE": [-1.2, 0.0, 4.7, 3.1, 1.5]}, {"step": "AlH(CH3)2* → Al(CH3)2* + H*", "times": "8", "rev-vdW-DF2": [0.85, 1.08, 2.9, 4.8, 6.2], "r²SCAN+rVV10": [1.06, 1.28, 0.8, 3.1, 4.7], "optB88-vdW": [0.81, 1.05, 3.2, 5.1, 6.4], "RPBE": [0.76, 1.0, 3.8, 5.6, 6.8], "bonds_at_the_saddle": "Al–H 3.69 Å", "log10_prefactor": 14.3}, {"step": "Ru(CO)2* → Ru(CO)* + CO*", "rev-vdW-DF2": [1.45, 2.0, -8.7, -5.1, -2.5], "r²SCAN+rVV10": [1.65, 2.22, -11.1, -7.0, -4.2], "optB88-vdW": [1.36, 1.98, -8.6, -5.0, -2.4], "RPBE": [1.35, 2.21, -11.0, -7.0, -4.1], "bonds_at_the_saddle": "Ru–C 3.40 Å", "log10_prefactor": 12.5}, {"step": "Al(CH3)2* → Al(CH3)* + CH3*", "times": "8", "rev-vdW-DF2": [0.34, 0.6, 6.4, 7.4, 8.2], "r²SCAN+rVV10": [0.66, 0.93, 2.8, 4.5, 5.7], "optB88-vdW": [0.33, 0.55, 6.9, 7.9, 8.6], "RPBE": [0.27, 0.68, 5.5, 6.7, 7.6], "bonds_at_the_saddle": "Al–C 3.56 Å", "log10_prefactor": 12.7}, {"step": "Ru(CO)* → Ru* + CO*", "rev-vdW-DF2": [1.42, 1.91, -8.1, -4.6, -2.2], "r²SCAN+rVV10": [1.49, 1.99, -9.0, -5.4, -2.8], "optB88-vdW": [1.35, 1.91, -8.1, -4.6, -2.2], "RPBE": [1.37, 2.17, -10.9, -7.0, -4.2], "bonds_at_the_saddle": "Ru–C 3.42 Å", "log10_prefactor": 12.2}, {"step": "Al(CH3)* → Al* + CH3*", "times": "8", "rev-vdW-DF2": [-0.21, 0.18, 10.7, 11.0, 11.3], "r²SCAN+rVV10": [-0.04, 0.4, 8.4, 9.1, 9.6], "optB88-vdW": [-0.28, 0.11, 11.5, 11.7, 11.8], "RPBE": [-0.32, 0.21, 10.4, 10.8, 11.1], "bonds_at_the_saddle": "Al–C 2.97 Å", "log10_prefactor": 12.7}, {"step": "CO* → CO(g)", "times": "2", "values": "as above"}, {"step": "CH3* → CH3(g)", "times": "16", "rev-vdW-DF2": [2.35, 2.35, -8.4, -4.3, -1.4], "r²SCAN+rVV10": [2.12, 2.12, -5.9, -2.2, 0.3], "optB88-vdW": [2.38, 2.38, -8.7, -4.5, -1.6], "RPBE": [2.03, 2.03, -5.0, -1.5, 1.0], "log10_prefactor": 16.4}, {"step": "2 H* → H2*", "times": "4", "rev-vdW-DF2": [0.34, 1.19, 0.7, 2.8, 4.3], "r²SCAN+rVV10": [0.15, 1.0, 2.8, 4.5, 5.8], "optB88-vdW": [0.44, 1.35, -1.0, 1.4, 3.2], "RPBE": [0.33, 1.31, -0.6, 1.8, 3.5], "bonds_at_the_saddle": "H–H 1.11 Å", "log10_prefactor": 13.3}, {"step": "H2* → H2(g)", "times": "4", "rev-vdW-DF2": [0.05, 0.05, 11.7, 11.7, 11.6], "r²SCAN+rVV10": [0.04, 0.04, 11.8, 11.7, 11.6], "optB88-vdW": [0.06, 0.06, 11.6, 11.6, 11.5], "RPBE": [-0.01, 0.0, 12.3, 12.1, 12.0], "log10_prefactor": 12.1}, {"step": "Ru* → Ru(s)", "reaction_energy_eV": {"rev-vdW-DF2": -1.54, "r²SCAN+rVV10": -1.83, "optB88-vdW": -1.37, "RPBE": -1.11}}, {"step": "4/13 Ru(s) + Al* → 1/13 Ru4Al13(s)", "times": "13/4", "reaction_energy_eV": {"rev-vdW-DF2": -1.43, "r²SCAN+rVV10": -1.78, "optB88-vdW": -1.38, "RPBE": -1.39}}, {"step": "1/11 Ru4Al13(s) + Al* → 4/11 RuAl6(s)", "times": "11/4", "reaction_energy_eV": {"rev-vdW-DF2": -0.8, "r²SCAN+rVV10": -1.06, "optB88-vdW": -0.71, "RPBE": -0.76}}, {"step": "Al* → Al(s)", "times": "2", "reaction_energy_eV": {"rev-vdW-DF2": -0.77, "r²SCAN+rVV10": -1.05, "optB88-vdW": -0.68, "RPBE": -0.73}}]}]}, "competing_reactions": {"fastest_steps_of_each_reactant_and_ligand": {"RuCl2(CO)3*": [{"step": "RuCl2(CO)3* + Al* → RuCl(CO)3* + AlCl*", "values": "as above"}, {"step": "RuCl2(CO)3* + Al(CH3)2* → RuCl(CO)3* + Al(CH3)2Cl*", "note": "Its lowest proposed path had no saddle. Any further barrier is the height of a pose on that path over the lowest one.", "rev-vdW-DF2": [-1.31, 0.0, 13.0, 13.1, 13.1], "r²SCAN+rVV10": [-1.38, 0.0, 12.7, 12.6, 12.6], "optB88-vdW": [-1.18, 0.0, 13.0, 13.1, 13.1], "RPBE": [-0.91, 0.1, 11.1, 11.3, 11.4], "log10_prefactor": 13.1}, {"step": "RuCl2(CO)3* → RuCl(CO)3* + Cl*, with no saddle by assumption", "note": "Many starts of RuCl2(CO)3* fell apart as they relaxed on the learned potential PET-MAD, so the simulation lets it split and rejoin with no saddle, beside any path that has one. DFT didn't test that.", "reaction_energy_eV": {"rev-vdW-DF2": -0.76, "r²SCAN+rVV10": -0.7, "optB88-vdW": -0.67, "RPBE": -0.54}}, {"step": "RuCl2(CO)3* → RuCl2(CO)3(g)", "rev-vdW-DF2": [4.45, 4.45, -28.8, -20.7, -15.0], "r²SCAN+rVV10": [4.58, 4.58, -30.1, -21.7, -15.9], "optB88-vdW": [4.62, 4.62, -30.5, -22.1, -16.2], "RPBE": [3.24, 3.24, -15.8, -10.0, -5.9], "log10_prefactor": 18.5}], "AlH(CH3)2*": [{"step": "RuCl2(CO)3* + AlH(CH3)2* → RuCl(CO)3* + AlH(CH3)2Cl*", "note": "Its top isn't a converged saddle, but is held where a learned potential's was.", "rev-vdW-DF2": [-0.78, 0.17, 11.4, 11.8, 12.0], "r²SCAN+rVV10": [-0.77, 0.26, 10.5, 10.9, 11.3], "optB88-vdW": [-0.64, 0.17, 11.4, 11.8, 12.0], "RPBE": [-0.35, 0.39, 9.2, 9.9, 10.4], "log10_prefactor": 13.3}, {"step": "AlH(CH3)2* → AlH(CH3)* + CH3*", "rev-vdW-DF2": [0.5, 0.67, 5.5, 6.7, 7.5], "r²SCAN+rVV10": [0.72, 0.81, 4.0, 5.4, 6.5], "optB88-vdW": [0.45, 0.65, 5.6, 6.8, 7.6], "RPBE": [0.34, 0.69, 5.3, 6.5, 7.4], "bonds_at_the_saddle": "Al–C 2.68 Å", "log10_prefactor": 12.5}, {"step": "AlH(CH3)2* → Al(CH3)2* + H*", "values": "as above"}, {"step": "AlH(CH3)2* → AlH(CH3)2(g)", "rev-vdW-DF2": [1.99, 1.99, -1.8, 1.7, 4.1], "r²SCAN+rVV10": [2.23, 2.23, -4.4, -0.4, 2.3], "optB88-vdW": [1.97, 1.97, -1.6, 1.9, 4.3], "RPBE": [1.28, 1.28, 5.8, 8.0, 9.5], "log10_prefactor": 19.2}], "CO*": [{"step": "CO* → CO(g)", "values": "as above"}, {"step": "CO* → C* + O*", "rev-vdW-DF2": [-0.47, 0.68, 4.5, 5.7, 6.5], "r²SCAN+rVV10": [-0.29, 0.87, 2.5, 4.0, 5.1], "optB88-vdW": [-0.59, 0.61, 5.3, 6.3, 7.0], "RPBE": [-0.27, 1.0, 1.1, 2.9, 4.1], "bonds_at_the_saddle": "C–O 2.13 Å", "log10_prefactor": 11.7}], "CH3*": [{"step": "CH3* → CH2* + H*", "rev-vdW-DF2": [0.78, 1.94, -7.1, -3.8, -1.4], "r²SCAN+rVV10": [1.02, 2.0, -7.7, -4.3, -1.8], "optB88-vdW": [0.7, 2.04, -8.2, -4.7, -2.2], "RPBE": [0.83, 2.09, -8.7, -5.1, -2.5], "bonds_at_the_saddle": "C–H 1.45 Å", "log10_prefactor": 13.3}, {"step": "CH3* → CH3(g)", "values": "as above"}]}, "the_precursor_alone": {"about": "One dose and purge of the precursor on the clean face at 400 °C, in rev-vdW-DF2's simulation.", "gases_given_off_less_taken_up_per_nm2": {"CO(g)": 9.2, "RuCl2(CO)3(g)": -2.6, "[RuCl2(CO)3]2(g)": -0.23, "AlCl3(g)": 0.017}, "left_on_each_nm2": {"Cl*": 5.8, "AlCl3*": 0.093}, "one_of_its_routes": "RuCl2(CO)3(g) → Ru(s) + 3 CO(g) + 2 Cl*", "steps": [{"step": "RuCl2(CO)3(g) → RuCl2(CO)3*", "values": "as above"}, {"step": "RuCl2(CO)3* → RuCl(CO)3* + Cl*, with no saddle by assumption", "values": "as above"}, {"step": "RuCl(CO)3* → RuCl(CO)2* + CO*", "rev-vdW-DF2": [0.01, 0.54, 7.2, 8.2, 8.9], "r²SCAN+rVV10": [0.2, 0.59, 6.7, 7.8, 8.5], "optB88-vdW": [-0.11, 0.53, 7.2, 8.2, 8.9], "RPBE": [-0.45, 0.42, 8.4, 9.2, 9.8], "bonds_at_the_saddle": "Ru–C 3.02 Å", "log10_prefactor": 12.9}, {"step": "RuCl(CO)2* + Cl* → RuCl2(CO)2*", "rev-vdW-DF2": [0.58, 0.9, 2.3, 4.0, 5.1], "r²SCAN+rVV10": [0.41, 0.78, 3.5, 5.0, 6.0], "optB88-vdW": [0.66, 0.92, 2.0, 3.8, 5.0], "RPBE": [1.09, 1.09, -0.5, 1.5, 3.0], "bonds_at_the_saddle": "Ru–Cl 3.54 Å", "log10_prefactor": 11.9}, {"step": "RuCl2(CO)2* → RuCl2(CO)* + CO*", "rev-vdW-DF2": [0.82, 1.37, -0.4, 2.2, 4.0], "r²SCAN+rVV10": [0.96, 1.55, -2.2, 0.6, 2.7], "optB88-vdW": [0.69, 1.25, 1.0, 3.3, 4.9], "RPBE": [0.53, 1.17, 1.8, 4.0, 5.5], "bonds_at_the_saddle": "Ru–C 3.13 Å", "log10_prefactor": 14.2}, {"step": "RuCl2(CO)* → RuCl(CO)* + Cl*", "rev-vdW-DF2": [-0.17, 0.14, 11.2, 11.5, 11.7], "r²SCAN+rVV10": [-0.06, 0.21, 10.5, 10.9, 11.2], "optB88-vdW": [-0.17, 0.13, 11.4, 11.6, 11.8], "RPBE": [-0.5, 0.08, 11.9, 12.1, 12.2], "bonds_at_the_saddle": "Ru–Cl 3.51 Å", "log10_prefactor": 12.8}, {"step": "RuCl(CO)* → RuCl* + CO*", "rev-vdW-DF2": [1.24, 1.6, -4.2, -1.3, 0.8], "r²SCAN+rVV10": [1.44, 1.68, -5.1, -2.0, 0.2], "optB88-vdW": [1.16, 1.64, -4.7, -1.6, 0.5], "RPBE": [1.01, 1.66, -4.9, -1.8, 0.3], "bonds_at_the_saddle": "Ru–C 2.83 Å", "log10_prefactor": 12.8}, {"step": "RuCl* → Ru* + Cl*", "rev-vdW-DF2": [0.06, 0.56, 6.5, 7.5, 8.3], "r²SCAN+rVV10": [0.13, 0.62, 5.9, 7.0, 7.8], "optB88-vdW": [0.0, 0.53, 6.9, 7.8, 8.5], "RPBE": [0.06, 0.64, 5.6, 6.8, 7.6], "bonds_at_the_saddle": "Ru–Cl 3.09 Å", "log10_prefactor": 12.5}, {"step": "CO* → CO(g)", "times": "3", "values": "as above"}, {"step": "Ru* → Ru(s)", "values": "as above"}]}, "by_thermodynamics": {"about": "Each reactant's most favourable overall reaction by itself or with the film, whatever its rate, among the calculated solids and this network's gases, by rev-vdW-DF2's free energy at 300 °C.", "[RuCl2(CO)3]2": {"reaction": "16/3 RuAl(s) + [RuCl2(CO)3]2(g) → 2 Al2O3(s) + 4/3 AlCl3(s) + 22/3 Ru(s) + 6 C(s)", "electronic energy, and free energy at 200, 300 and 400 °C with each gas at 1 bar, in eV": {"rev-vdW-DF2": [-20.79, -18.27, -17.77, -17.25], "r²SCAN+rVV10": [-21.89, -19.38, -18.87, -18.35], "optB88-vdW": [-21.85, -19.33, -18.83, -18.31], "RPBE": [-14.06, -11.54, -11.04, -10.51]}, "agreement": "The functionals agree on the sign at 300 °C, where they differ by up to 7.83 eV, or 47% of its mean size."}, "AlH(CH3)2": {"reaction": "2 RuAl(s) + AlH(CH3)2(g) → Ru2Al3(s) + 1/4 C(s) + 7/4 CH4(g)", "electronic energy, and free energy at 200, 300 and 400 °C with each gas at 1 bar, in eV": {"rev-vdW-DF2": [-2.38, -2.33, -2.35, -2.35], "r²SCAN+rVV10": [-2.65, -2.59, -2.61, -2.62], "optB88-vdW": [-2.22, -2.17, -2.18, -2.19], "RPBE": [-2.33, -2.28, -2.3, -2.3]}, "agreement": "The functionals agree on the sign at 300 °C, where they differ by up to 0.43 eV, or 18% of its mean size."}}, "decomposition_in_the_gas": {"method": "Single points in Gaussian bases in our DFT code, on PBE0-D3(BJ) structures, for the single steps that a search with the learned potential OrbMol-v2 found likeliest. Saddles have transition-state theory's rates, and bonds that break without one a ceiling, from rejoining at every collision. The rates are for 10 Pa of the vapour in 100 Pa of N2, and are forward ones alone, so less is lost where the products rejoin. Surfaces, chains and routes of several steps aren't counted, and can be far faster. Against 5 measured rates of silanes' and aluminium alkyls' eliminations at high pressure, the rates were off by a mean factor of 18.1 in ωB97M-V, 19.8 in PBE0-D3(BJ) and 86.0 in r²SCAN-D4. As free-energy barriers, in ωB97M-V, 8 differences between them of over 0.2 eV (0.68 on average) were 29% off, and 100% had the right sign. So ωB97M-V missed our pass mark (tenfold, with differences under 50% off and 85% right in sign). No transition metal's rate was checked, nor the slowing at low pressure. These rates aren't in the simulation.", "[RuCl2(CO)3]2": {"fastest_at_400_°C": "Ru2Cl4(CO)6 → Ru2Cl4(CO)5 + CO", "doubts": ["Some of these results are doubtful; see the notes after them."], "log10 of a ceiling on the calculated channels' forward rate per second at 200, 300 and 400 °C": {"ωB97M-V": [6.9, 6.8, 6.8], "PBE0-D3(BJ)": [6.9, 6.8, 6.4], "r²SCAN-D4": [6.8, 6.8, 6.2], "ωB97M(2)": [6.9, 6.8, 6.8], "CCSD(T)": [6.9, 6.8, 6.8]}, "note": "The rate also counts the bridged molecule's own channels, which fade as it splits, so it can fall with temperature.", "notes_on_the_results": {"doubts": ["The splitting of Ru2Cl4(CO)6 isn't counted as decomposition. In ωB97M-V, under 0.1% of the formula units in 10 Pa are single RuCl2(CO)3 at 100 °C, and 6.03% at 400 °C. The total lacks their reactions with each other, and the oligomers' own channels, but for a neutral ligand's loss."]}}, "AlH(CH3)2": {"fastest_at_400_°C": "AlH(CH3)2 → AlH(CH3) + CH3", "log10 of a ceiling on the calculated channels' forward rate per second at 200, 300 and 400 °C": {"ωB97M-V": [-20.9, -14.0, -9.5], "PBE0-D3(BJ)": [-19.9, -12.5, -7.8], "r²SCAN-D4": [-18.8, -11.5, -6.9], "ωB97M(2)": [-21.1, -13.9, -9.3], "CCSD(T)": [-20.2, -13.2, -8.7]}, "notes_on_the_results": {"doubts": ["The splitting of Al2H2(CH3)4 or Al3H3(CH3)6 isn't counted as decomposition. In ωB97M-V, under 0.1% of the formula units in 10 Pa are single AlH(CH3)2 at 100 °C, and 99.9% at 400 °C. The total lacks their reactions with each other, and the oligomers' own channels."]}}}}, "simulated_growth": {"about": "Simulated every 25 °C. Growth is the metal's atoms a nm² in the last cycle, and counts from 0.15. It's unlimited, as in chemical vapour deposition, if it's over 30 or if a dose of the precursor by itself still deposits over a quarter as much after 200 to 1,900 s of it, on the shared steps, which lack any traps or routes that this cycle's add. That deposit may then still be changing, by tenfold or more. What one reactant deposits otherwise is named at about that share, and etching is a net loss of the metal. Such rates assume an endless supply of gas. Self-limited growth needn't be saturated, since the cycle may clear the residues that stop a reactant by itself. A window is where growth is self-limited, the metal's share of the deposit is within 9 at.% of the film's, the precursor doesn't go on depositing with its residues, and no foreign solid is named. One is named only if it's favoured at the end of every dose (in unlimited growth, of the precursor's), among the elements and the incomplete set of compounds, nearly all binary, that were calculated. The face also has to hold over one atom a nm² of each of its foreign elements, even if only in whole ligands, so a solid may be favoured within a window too. Of several, the one that gains most for each of its atoms is named, though another may be more stable. All four functionals put every checked deposition from a halide, a carbonyl or RuO4 too far uphill, by about half of its enthalpy's mean size, so a lack of growth, or etching, may be false even where they agree.", "doubt": "Any metal from the precursor by itself grows at this compound face's rates, though it would soon cover the face, so such growth may be false. The precursor's carbon has no sink in the model's main runs, so any that stays shuts the face, and limits the growth by assumption. A lack of deposition by the precursor alone, or a window's upper end, is therefore no sign that it's stable. In the other limit, if its carbon can also become graphite with no barrier, which may be too easy, the precursor alone first goes on depositing at 475 °C in rev-vdW-DF2. Only bare C atoms and chains become graphite, so any other fragments can jam the face, and delay that by over 100 K. No calculated solid limits how fast AlH3 can leave, so that volatility is assumed.", "rev-vdW-DF2": {"outcomes": {"50 to 200 °C": "no growth of RuAl, with solid C favoured", "225 to 250 °C": "no growth of RuAl, with solid C favoured; the co-reactant by itself, from the clean face, goes on depositing its own metal", "275 to 325 °C": "no growth of RuAl, with solid Al2O3 favoured; the co-reactant by itself, from the clean face, goes on depositing its own metal", "350 to 375 °C": "the cycles deposit an excess of the co-reactant's metal, with solid Al2O3 favoured; the co-reactant by itself, from the clean face, goes on depositing its own metal", "400 to 475 °C": "the cycles deposit an excess of the co-reactant's metal, off the film's composition, with solid Al2O3 favoured; the co-reactant by itself, from the clean face, goes on depositing its own metal", "500 °C": "the cycles deposit an excess of the co-reactant's metal, off the film's composition, with solid C favoured; the co-reactant by itself, from the clean face, goes on depositing its own metal", "525 to 550 °C": "the cycles deposit an excess of the co-reactant's metal, off the film's composition, with solid C favoured; a dose converts or removes nearly all of the main solid within reach, so the amounts may depend on that assumed depth; the co-reactant by itself, from the clean face, goes on depositing its own metal", "575 to 650 °C": "the cycles deposit an excess of the co-reactant's metal, off the film's composition; a dose converts or removes nearly all of the main solid within reach, so the amounts may depend on that assumed depth; the co-reactant by itself, from the clean face, goes on depositing its own metal"}, "°C": [100, 150, 200, 250, 300, 350, 400], "Ru in a cycle": [0, 0, 0, 0, 0, 0.011, 0.17], "Al in a cycle": [0, 0, 0, 0, 0.11, 5.6, 1800], "Ru from the precursor alone, with no sink for its carbon": [0, 0, 0, 0, 0.0053, 0.0094, 0.032], "Ru from the precursor alone, if its residues can form solids, and its carbon graphite, with no barrier": [0, 0, 0, 0, 0.0053, 0.0094, 0.032], "atoms from AlH(CH3)2 alone, in one dose after a long exposure of the clean face": [0, 0, 0.12, 2.1, 27, 250, 2000], "still_changing_in_the_last_cycle": "350 °C", "C left in broken ligands by its first dose": [0, 0, 0, 0, 0, 0, 0], "at_325_°C_where_the_cycles_give_no_growth": {"left_on_each_nm2": {"Al*": 8.3, "AlH2(CH3)*": 2.5, "Ru(CO)2*": 2.3, "Ru(CO)*": 2.0}, "most_limiting_step": "None was found within a few cycles, but making Ru(CO)2* → Ru(CO)* + CO* ten times faster both ways helps later. Over the last 20 of 200 more cycles the mean growth is 0.0085 with that haste, and 0.004 without. No other step was followed so long."}}, "r²SCAN+rVV10": {"outcomes": {"50 °C": "no growth of RuAl, with solid C favoured", "75 °C": "no growth of RuAl, with solid Al2O3 favoured", "100 to 225 °C": "no growth of RuAl, with solid C favoured", "250 to 300 °C": "no growth of RuAl, with solid C favoured; the co-reactant by itself, from the clean face, goes on depositing its own metal", "325 °C": "no growth of RuAl, with solid Al2O3 favoured; the co-reactant by itself, from the clean face, goes on depositing its own metal", "350 to 400 °C": "the cycles deposit an excess of the co-reactant's metal, with solid Al2O3 favoured; the co-reactant by itself, from the clean face, goes on depositing its own metal", "425 to 450 °C": "the cycles deposit an excess of the co-reactant's metal, with solid C favoured; the co-reactant by itself, from the clean face, goes on depositing its own metal", "475 °C": "unlimited growth, off the film's composition, with solid C favoured; the co-reactant by itself, from the clean face, goes on depositing its own metal", "500 to 550 °C": "the cycles deposit an excess of the co-reactant's metal, off the film's composition, with solid Al2O3 favoured; the co-reactant by itself, from the clean face, goes on depositing its own metal", "575 °C": "the cycles deposit an excess of the co-reactant's metal, off the film's composition, with solid C favoured; the co-reactant by itself, from the clean face, goes on depositing its own metal", "600 °C": "the cycles deposit an excess of the co-reactant's metal, off the film's composition, with solid C favoured; a dose converts or removes nearly all of the main solid within reach, so the amounts may depend on that assumed depth; the co-reactant by itself, from the clean face, goes on depositing its own metal", "625 to 650 °C": "the cycles deposit an excess of the co-reactant's metal, off the film's composition; a dose converts or removes nearly all of the main solid within reach, so the amounts may depend on that assumed depth; the co-reactant by itself, from the clean face, goes on depositing its own metal"}, "°C": [100, 150, 200, 250, 300, 350, 400], "Ru in a cycle": [0, 0, 0, 0, 0, 0, 0.0052], "Al in a cycle": [0, 0, 0, 0, 0.23, 3.8, 30], "Ru from the precursor alone, with no sink for its carbon": [0, 0, 0, 0, 0, 0.0052, 0.021], "Ru from the precursor alone, if its residues can form solids, and its carbon graphite, with no barrier": [0, 0, 0, 0, 0, 0.0052, 0.021], "atoms from AlH(CH3)2 alone, in one dose after a long exposure of the clean face": [0, 0, 0, 0.22, 2.2, 20, 140], "still_changing_in_the_last_cycle": "300 and 375 °C", "C left in broken ligands by its first dose": [0, 0, 0, 0, 0, 0, 0], "at_325_°C_where_the_cycles_give_no_growth": {"left_on_each_nm2": {"AlH2(CH3)*": 8.5, "Al*": 6.1, "Ru(CO)*": 2.4, "Ru(CO)2*": 2.0}, "most_limiting_step": "The face is still slowly filling with O, of which the doses remove less than they bring."}}, "optB88-vdW": {"outcomes": {"50 to 225 °C": "no growth of RuAl, with solid C favoured", "250 °C": "no growth of RuAl, with solid Al2O3 favoured", "275 to 325 °C": "no growth of RuAl, with solid Al2O3 favoured; the co-reactant by itself, from the clean face, goes on depositing its own metal", "350 to 375 °C": "the cycles deposit an excess of the co-reactant's metal, with solid Al2O3 favoured; the co-reactant by itself, from the clean face, goes on depositing its own metal", "400 to 475 °C": "the cycles deposit an excess of the co-reactant's metal, off the film's composition, with solid Al2O3 favoured; the co-reactant by itself, from the clean face, goes on depositing its own metal", "500 °C": "the cycles deposit an excess of the co-reactant's metal, off the film's composition, with solid C favoured; the co-reactant by itself, from the clean face, goes on depositing its own metal", "525 to 550 °C": "the cycles deposit an excess of the co-reactant's metal, off the film's composition, with solid C favoured; a dose converts or removes nearly all of the main solid within reach, so the amounts may depend on that assumed depth; the co-reactant by itself, from the clean face, goes on depositing its own metal", "575 to 650 °C": "the cycles deposit an excess of the co-reactant's metal, off the film's composition; a dose converts or removes nearly all of the main solid within reach, so the amounts may depend on that assumed depth; the co-reactant by itself, from the clean face, goes on depositing its own metal"}, "°C": [100, 150, 200, 250, 300, 350, 400], "Ru in a cycle": [0, 0, 0, 0, 0, 0.017, 0.21], "Al in a cycle": [0, 0, 0, 0, 0.048, 4.4, 190], "Ru from the precursor alone, with no sink for its carbon": [0, 0, 0, 0, 0, 0.025, 0.028], "Ru from the precursor alone, if its residues can form solids, and its carbon graphite, with no barrier": [0, 0, 0, 0, 0, 0.025, 0.028], "atoms from AlH(CH3)2 alone, in one dose after a long exposure of the clean face": [0, 0, 0.017, 0.13, 3.6, 28, 200], "still_changing_in_the_last_cycle": "350 °C", "C left in broken ligands by its first dose": [0, 0, 0, 0, 0, 0, 0], "at_325_°C_where_the_cycles_give_no_growth": {"left_on_each_nm2": {"Al*": 9.2, "Ru(CO)*": 2.2, "Ru(CO)2*": 2.1, "AlH2(CH3)*": 1.1}, "most_limiting_step": "None was found within a few cycles, but making Ru(CO)2* → Ru(CO)* + CO* ten times faster both ways helps later. Over the last 20 of 200 more cycles the mean growth is 0.0095 with that haste, and 0.0045 without. No other step was followed so long."}}, "RPBE": {"outcomes": {"50 to 200 °C": "no growth of RuAl, with solid C favoured", "225 to 375 °C": "no growth of RuAl, with solid C favoured; the co-reactant by itself, from the clean face, goes on depositing its own metal", "400 to 475 °C": "the cycles deposit an excess of the co-reactant's metal, with solid C favoured; the co-reactant by itself, from the clean face, goes on depositing its own metal", "500 to 575 °C": "the cycles deposit an excess of the co-reactant's metal, off the film's composition, with solid C favoured; the co-reactant by itself, from the clean face, goes on depositing its own metal", "600 °C": "the cycles deposit an excess of the co-reactant's metal, off the film's composition; the co-reactant by itself, from the clean face, goes on depositing its own metal", "625 to 650 °C": "the cycles deposit an excess of the co-reactant's metal, off the film's composition; a dose converts or removes nearly all of the main solid within reach, so the amounts may depend on that assumed depth; the co-reactant by itself, from the clean face, goes on depositing its own metal"}, "°C": [100, 150, 200, 250, 300, 350, 400], "Ru in a cycle": [0, 0, 0, 0, 0, 0, 0], "Al in a cycle": [0, 0, 0, 0.03, 0.21, 0.22, 1.3], "Ru from the precursor alone, with no sink for its carbon": [0, 0, 0, 0.0054, 0.02, 0.0057, 0], "Ru from the precursor alone, if its residues can form solids, and its carbon graphite, with no barrier": [0, 0, 0, 0.0054, 0.02, 0.0057, 0], "atoms from AlH(CH3)2 alone, in one dose after a long exposure of the clean face": [0, 0, 0.096, 1.3, 6.5, 62, 430], "still_changing_in_the_last_cycle": "275 to 325 and 425 °C", "C left in broken ligands by its first dose": [0, 0, 0, 0, 0, 0, 0], "at_375_°C_where_the_cycles_give_no_growth": {"left_on_each_nm2": {"Al*": 6.5, "Ru(CO)2*": 3.5, "Ru(CO)*": 0.26}, "most_limiting_step": "Ru(CO)* → Ru* + CO*, in the dose and purge of AlH(CH3)2. Its barrier on the bare face is 2.17 eV. Made ten times faster both ways, it raises the growth a few cycles later from 9.5e-05 to 0.00094, the most of 27 tried that pile up no residue. Over the last 20 of 200 more cycles the mean growth is 0.0011 with that haste, and 0.00017 without. It makes a bare adatom, which real growth may not need."}}, "rev-vdW-DF2, if every adsorbate crowds every other": {"50 to 225 °C": "no growth of RuAl, with solid C favoured", "250 to 275 °C": "no growth of RuAl, with solid C favoured; the co-reactant by itself, from the clean face, goes on depositing its own metal", "300 to 325 °C": "no growth of RuAl, with solid Al2O3 favoured; the co-reactant by itself, from the clean face, goes on depositing its own metal", "350 °C": "growth, off the film's composition, with solid C favoured; the co-reactant by itself, from the clean face, goes on depositing its own metal", "375 °C": "the cycles deposit an excess of the co-reactant's metal, off the film's composition, with solid Al2O3 favoured; a dose converts or removes nearly all of the main solid within reach, so the amounts may depend on that assumed depth; the co-reactant by itself, from the clean face, goes on depositing its own metal", "400 to 425 °C": "the cycles deposit an excess of the co-reactant's metal, off the film's composition, with solid C favoured; a dose converts or removes nearly all of the main solid within reach, so the amounts may depend on that assumed depth; the co-reactant by itself, from the clean face, goes on depositing its own metal", "450 °C": "the cycles deposit an excess of the co-reactant's metal, off the film's composition, with solid C favoured; the co-reactant by itself, from the clean face, goes on depositing its own metal", "475 to 500 °C": "unlimited growth, off the film's composition; the co-reactant by itself, from the clean face, goes on depositing its own metal", "525 °C": "the cycles deposit an excess of the co-reactant's metal, off the film's composition, with solid C favoured; a dose converts or removes nearly all of the main solid within reach, so the amounts may depend on that assumed depth; the co-reactant by itself, from the clean face, goes on depositing its own metal", "550 to 625 °C": "the cycles deposit an excess of the co-reactant's metal, off the film's composition; a dose converts or removes nearly all of the main solid within reach, so the amounts may depend on that assumed depth; the co-reactant by itself, from the clean face, goes on depositing its own metal", "650 °C": "unlimited growth, off the film's composition; a dose converts or removes nearly all of the main solid within reach, so the amounts may depend on that assumed depth; the co-reactant by itself, from the clean face, goes on depositing its own metal"}, "rev-vdW-DF2, if a metal atom can join or leave the film with one halogen, as at a kink": {"50 to 200 °C": "no growth of RuAl, with solid C favoured", "225 to 250 °C": "no growth of RuAl, with solid C favoured; the co-reactant by itself, from the clean face, goes on depositing its own metal", "275 to 325 °C": "no growth of RuAl, with solid Al2O3 favoured; the co-reactant by itself, from the clean face, goes on depositing its own metal", "350 to 375 °C": "the cycles deposit an excess of the co-reactant's metal, with solid Al2O3 favoured; the co-reactant by itself, from the clean face, goes on depositing its own metal", "400 to 475 °C": "the cycles deposit an excess of the co-reactant's metal, off the film's composition, with solid Al2O3 favoured; the co-reactant by itself, from the clean face, goes on depositing its own metal", "500 °C": "the cycles deposit an excess of the co-reactant's metal, off the film's composition, with solid C favoured; the co-reactant by itself, from the clean face, goes on depositing its own metal", "525 to 550 °C": "the cycles deposit an excess of the co-reactant's metal, off the film's composition, with solid C favoured; a dose converts or removes nearly all of the main solid within reach, so the amounts may depend on that assumed depth; the co-reactant by itself, from the clean face, goes on depositing its own metal", "575 to 650 °C": "the cycles deposit an excess of the co-reactant's metal, off the film's composition; a dose converts or removes nearly all of the main solid within reach, so the amounts may depend on that assumed depth; the co-reactant by itself, from the clean face, goes on depositing its own metal"}}, "one_simulated_cycle": {"about": "Cycle 71 of rev-vdW-DF2's simulation at 400 °C, on each nm². Only the largest amounts are given.", "doses": [{"dose": "[RuCl2(CO)3]2", "gases_given_off_less_taken_up": {"AlCl(g)": 0.32, "CO(g)": 0.29, "RuCl2(CO)3(g)": -0.16, "AlCl3(g)": 0.0084, "[RuCl2(CO)3]2(g)": -0.0076}, "left_after_its_purge": {"Al*": 8.5, "Ru(CO)2*": 2.8, "Ru(CO)*": 1.3}, "change_in_solids": {"Al(s)": -0.55, "RuAl6(s)": 0.037}}, {"dose": "AlH(CH3)2", "gases_given_off_less_taken_up": {"AlH(CH3)2(g)": -14000, "Al(CH3)3(g)": 8200, "AlH2(CH3)(g)": 4800, "H2(g)": 2600, "[AlH(CH3)2]2(g)": -270, "CH3(g)": 100, "CH4(g)": 31}, "left_after_its_purge": {"Al*": 8.6, "Ru(CO)2*": 2.7, "Ru(CO)*": 1.3}, "change_in_solids": {"Al(s)": 1800, "RuAl6(s)": 0.063}}]}, "simulated_window_up_to_400_°C": {"rev-vdW-DF2": "none", "r²SCAN+rVV10": "none", "optB88-vdW": "none", "RPBE": "none", "agreement": "No functional has one.", "rev-vdW-DF2, if every adsorbate crowds every other": "none", "rev-vdW-DF2, if the steps whose tops weren't found have no barrier": "none", "rev-vdW-DF2, if a metal atom can join or leave the film with one halogen, as at a kink": "none"}}